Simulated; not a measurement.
{"formula": "KMnVCl6", "space_group": "P312", "property": "Bader charges", "method": {"name": "r²SCAN+U+rVV10 (U = 1.7 eV on Mn and 1 eV on V), with Bader's analysis of the density", "program": "our DFT code", "known_error": "In our tests on over 100 crystals, our DFT code's and VASP's mean charges of an element differed by 0.01 e in the median, and by about 0.3 e at most, in perchlorates, where our DFT code's match a calculation with all the electrons."}, "notes": ["A Bader charge is not an oxidation state: in a salt it's usually smaller, and in an alloy it also counts how the atoms share the space.", "Our own script averages the atoms' charges, and gives any maximum of the density on a bond between two like atoms of a non-metal or metalloid to those atoms.", "The remaining notes are on the crystal's structure and ground state.", "In our tests on five chlorides and bromides, the gap in r²SCAN with a U was up to 1.5 eV too narrow.", "r²SCAN+U+rVV10 can choose the wrong magnetic order, or give one to a crystal that really has none."], "caution": "The crystal's structure or ground state is in some doubt; see the notes after the results.", "structure": {"cell": {"a": 6.394, "c": 6.761}, "sites": [["K", "1a", 0, 0, 0], ["Mn", "1d", "1/3", "2/3", 0.5], ["V", "1f", "2/3", "1/3", 0.5], ["Cl", "6l", 0.3713, 0.0162, 0.2964]], "relaxed_in": "r²SCAN+U+rVV10 (U = 1.7 eV on Mn and 1 eV on V)", "starting_structure": "a calculated one from the Alexandria database"}, "values": {"mean_charges_e": {"K": 0.88, "Mn": 1.46, "V": 1.8, "Cl": -0.69}, "mean_basin_volumes_Å3": {"K": 21.5, "Mn": 11.2, "V": 9.3, "Cl": 31.5}}, "ground_state": {"method": "r²SCAN+U+rVV10", "program": "our DFT code", "energy_above_hull_meV_per_atom": 17, "magnetic_order": "ferromagnetic", "kind_of_order_is_decided_in_this_method": false}, "notes_on_the_results": {"notes": ["The basins leave out 3% of the cell, where the density is under 0.001 electrons per bohr³.", "The remaining notes are on the crystal's structure and ground state.", "The magnetic order is undecided, since the lowest states are too close to rank with confidence.", "The gap depends on the order: in r²SCAN+U+rVV10 and on the same k-points, another state, with opposed spins and no net moment, has a gap that is 0.06 eV wider."]}, "run_times": {"this_property": ["Our DFT code, r²SCAN+U+rVV10 single point with Bader charges (9 atoms, 192 k-points, spin-polarised): 1.9 min on 4 vCPUs (Intel Xeon)."]}}